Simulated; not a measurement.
{"formula": "CeNiScSe3", "space_group": "Cmcm", "property": "magnetic ground state among collinear orders", "method": {"name": "r²SCAN", "program": "dft", "known_error": "On compounds of Ce, Yb and the actinides in our tests, it told rightly whether a magnet has a net moment or is an antiferromagnet in 29 of 41, and gave moments to 30 of 43 that have no magnetic order. Its competing phases and elements may have used any of our builds. Put on one zero, their energies agreed within 0.13 meV per atom in nine of ten, but about one magnetic run in fifty ended in another state."}, "notes": ["The moments are spins alone, and a site's is that within a sphere whose radius is about 0.4 of its atom's shortest bond.", "The polarisation is averaged over about 0.1 eV.", "r²SCAN leaves the 4f electron of trivalent Ce at the Fermi level, which can make an insulator a metal. A partly filled 4f shell has several states in r²SCAN, and a calculation can end in one that is up to 0.1 eV per atom above the lowest.", "r²SCAN can give a metal moments that are too large, or that the real one lacks, and can choose the wrong order.", "The moment on Ce is the spin alone, without the orbital moment, which opposes the spin and is usually larger."], "caution": "Some of these results are doubtful; see the notes after them.", "structure": {"cell": {"a": 3.921, "b": 12.902, "c": 9.959}, "sites": [["Ce", "4c", 0, 0.2513, 0.25], ["Ni", "4c", 0, 0.5282, 0.25], ["Sc", "4a", 0, 0, 0], ["Se", "4c", 0, 0.9236, 0.25], ["Se", "8f", 0, 0.3585, 0.5623]], "relaxed_in": "r²SCAN", "starting_structure": "a calculated one from the Open Quantum Materials Database"}, "values": {"magnetic_order": "ferromagnetic", "kind_of_order_is_decided_in_this_method": false, "net_moment_μB_per_formula_unit": 1.0, "magnetisation_T": 0.093, "site_moments_μB": {"Ce": 1.04, "Ni": -0.08}, "spin_polarisation_at_fermi_level_percent": 64, "list_of_orders_from_another_structure_or_filling": [{"order": "spins opposed in all of the Ce–Ce pairs at 3.91 Å, half at 5.34 Å and half at 6.75 Å", "energy_meV_per_magnetic_atom": -74}, {"order": "parallel spins", "energy_meV_per_magnetic_atom": 0}, {"order": "spins opposed in none of the Ce–Ce pairs at 3.91 Å, half at 5.34 Å and none at 6.75 Å", "energy_meV_per_magnetic_atom": 0.7}, {"order": "spins opposed in none of the Ce–Ce pairs at 3.91 Å, all at 5.34 Å and none at 6.75 Å", "energy_meV_per_magnetic_atom": 1.2}]}, "ground_state": {"method": "r²SCAN", "program": "dft", "energy_above_hull_meV_per_atom": 88}, "notes_on_the_results": {"notes": ["By their coarse meshes of k-points, the list's energies can be several meV off.", "The magnetic order is undecided, since the lowest states are too close to rank with confidence. One of them has opposed spins and no net moment, and the values are for another.", "This is the lowest state found from eight collinear starts. The list's distances and energies, per Ce, are from rougher runs with fewer k-points, on the structure to which parallel spins first relaxed. With the two compared states relaxed and with the full k-points, the best other state (spins opposed in none of the pairs at 3.91 Å, all at 5.34 Å and none at 6.75 Å) lies 0.2 meV per Ce higher. The list leaves out further states, from +1.3 up.", "Parallel spins gain 81 meV per Ce by a distortion that changes the crystal's symmetry, to which an opposed order led, and the comparison allows for that. Much of that gain may come from another filling of the f orbitals, and not from the atoms' moves.", "A distortion to a lower symmetry shifts atoms by up to 0.02 Å, which is averaged out in the structure that is given.", "The list is from before parallel spins gained 81 meV per Ce, so its differences hold much of that gain, and aren't couplings of the spins.", "The minority spin has a gap of 0.14 eV, with the Fermi level within 0.05 eV of its lower edge.", "The ground state's bands, in r²SCAN, touch or overlap only slightly, and that functional can close a real gap."]}}